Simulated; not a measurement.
{"formula": "SrAs", "space_group": "Immm", "property": "spin–orbit splittings at the band edges", "method": {"name": "r²SCAN with spin–orbit coupling", "program": "our DFT code", "known_error": "In our tests on 11 semiconductors with no atom heavier than tellurium, r²SCAN's split-off energies were typically 5% under the measured ones (in Carrier and Wei, arXiv:cond-mat/0403409), while its gaps are usually too narrow, and its spin splittings have had only one test against measurement (Sakano et al., arXiv:1205.3005)."}, "notes": ["The bands, and so the gap, were made self-consistent with spin–orbit coupling, with no atom moved.", "The crystal has an inversion, which with time reversal keeps every level twofold, so no band's spins are split.", "Coordinates of k are in the reciprocal axes of the conventional cell."], "caution": "The crystal's structure or ground state is in some doubt; see the notes after the results.", "structure": {"cell": {"a": 4.624, "b": 6.774, "c": 8.25}, "sites": [["Sr", "4i", 0, 0, 0.2771], ["As", "4g", 0, 0.3164, 0]], "relaxed_in": "r²SCAN+rVV10", "starting_structure": "a calculated one from the Alexandria database"}, "values": {"r²SCAN_gap_without_the_coupling_eV": 0.1, "r²SCAN_gap_with_the_coupling_eV": 0.1, "valence_top_at": "zone-boundary point k = (0, 0, 1)", "conduction_bottom_at": "near k = (0, 0.5, 0)", "valence_spin_splitting_meV": 0, "valence_spin_splitting_coefficient_α_eV_Å": 0, "conduction_spin_splitting_meV": 0, "conduction_spin_splitting_coefficient_α_eV_Å": 0}, "ground_state": {"method": "r²SCAN+rVV10", "program": "our DFT code", "energy_above_hull_meV_per_atom": 92, "magnetic_order": "none"}, "repeats": [{"of": "a study of the band edges with spin–orbit coupling", "report": ["VASP calculated the crystal again in r²SCAN with spin–orbit coupling, self-consistently and with no atom moved. VASP's levels were taken at the k-points of our DFT code's edges. The bands without the coupling are our DFT code's.", "Band gap with the coupling: 0.10 eV, indirect, from the zone-boundary point k = (0, 0, 1) to a point near k = (0, 0.5, 0). Here k is in the reciprocal axes of the conventional cell.", "Without the coupling, neither edge is a threefold level that lies clear of the other bands, so no split-off energy is given.", "The crystal has an inversion, which with time reversal keeps every level twofold, so no band's spins are split."]}], "notes_on_the_results": {"notes": ["Without the coupling, neither edge is a threefold level that lies clear of the other bands, so no split-off energy is given.", "The remaining notes are on the crystal's structure and ground state.", "The crystal lies 92 meV per atom above another structure of this formula, one from the Materials Project in space group P-62m.", "In r²SCAN+rVV10, a gap as narrow as this crystal's is often half the real one, or less."]}, "run_times": {"this_property": ["Our DFT code, r²SCAN single point, 2 runs (4 atoms): 5 s (75 k-points) and 7 s (288 k-points) on 4 vCPUs (Intel Xeon).", "Our DFT code, r²SCAN single point with band energies, 2 runs (4 atoms, 192 k-points): 6 s (bands at 12 k-points) and 14 s (bands at 161 k-points) on 4 vCPUs (Intel Xeon).", "Our DFT code, r²SCAN+SOC single point with band energies (4 atoms, 144 k-points, with a search for the band edges over many further k-points): 5 s on 16 vCPUs (AMD EPYC).", "Together these used 3.5 vCPU-minutes."]}}